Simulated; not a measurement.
{"formula": "BaPd2Sn2", "space_group": "P2_1/m", "property": "optical response and colour of a metal", "method": {"name": "r²SCAN", "program": "dft", "known_error": "In our tests on 21 metals, its reflectance near 633 nm missed the measured one by 4 percentage points in the median, but by 19 to 28 in copper, TiN and AuAl₂, and in an earlier test by 38 in VN."}, "notes": ["The spectrum is that of independent particles, without local fields or spin–orbit coupling. The free electrons' damping isn't calculated, but taken as 0.1 eV. The transitions between bands are smeared by 0.1 eV, and their lifetimes, which would smooth peaks and dips, are left out.", "A reflectance is a flat surface's at normal incidence, and the colour is that of its mirror reflection in daylight. They and ε are means over polarisations. The film is free-standing and has that mean ε, and the sunlight is AM1.5G. The sphere is far smaller than the wavelength, and a value for a range is a mean over photon energy.", "The lowest plasmon is taken as the first energy at which ε₁ rises through zero with an ε₂ under 2, or under 5 if that zero is sharp. The strongest peak of energy loss can lie far higher. Over 8 eV ε₁ often grazes zero, so the plasmon can be many eV wide, and another zero could have counted. Its energy hasn't been tested against measurement."], "structure": {"cell": {"a": 4.843, "b": 4.776, "c": 10.611, "beta": 92.14}, "sites": [["Ba", "2e", 0.2352, 0.25, 0.2467], ["Pd", "2e", 0.264, 0.25, 0.6287], ["Pd", "2e", 0.8056, 0.25, 0.0028], ["Sn", "2e", 0.2922, 0.25, 0.8896], ["Sn", "2e", 0.7535, 0.25, 0.5003]], "relaxed_in": "r²SCAN", "starting_structure": "a calculated one from the Open Quantum Materials Database"}, "values": {"unscreened_plasma_energy_of_free_electrons_eV": 4.1, "least_unscreened_plasma_energy_over_polarisations_eV": 3.06, "polarisation_of_plasmon_and_onset": "in the direction in which the crystal conducts best", "lowest_plasmon_eV": 11.09, "interband_onset_eV": null, "reflectance_percent": {"450 nm": 39, "550 nm": 64, "633 nm": 68, "650 nm": 69}, "permittivity_at_633_nm": {"ε1": -11, "ε2": 12}, "interband_ε2": {"0.5 eV": 55, "0.75 eV": 48, "1 eV": 36, "1.25 eV": 31, "1.5 eV": 22, "2 eV": 11, "3 eV": 5.6, "5 eV": 6.5}, "plasmonic_quality_−ε1/ε2_at_633_nm": 0.92, "colour_CIELAB": {"L*": 83, "a*": -3, "b*": 22, "C*": 22}, "sunlight_absorbed_by_an_opaque_piece_percent": 37, "daylight_through_a_10_nm_film_percent": 43, "width_of_hyperbolic_range_eV": 0.0, "absorption_of_a_small_sphere_in_water_um2_per_um3": {"400 to 700 nm": 33, "700 to 1350 nm": 4.8}, "mean_interband_ε2_from_800_to_2500_nm": 38}, "ground_state": {"method": "r²SCAN", "program": "dft", "energy_above_hull_meV_per_atom": 0, "magnetic_order": "none"}, "notes_on_the_results": {"notes": ["The free electrons' plasma energy is 4.10 eV (4.7 along b, 4.3 along a and 3.1 perpendicular to the ab plane). The plasmon is given for light polarised in the direction in which the crystal conducts best. That polarisation's ε₁ first rises through zero at 3.36 eV, but with an ε₂ of 6.0 that is too damped to count as a plasmon. The lowest zero that is sharp, or has little loss, is the plasmon at 11.09 eV.", "Up to 8 eV, the mean ε₂ of the transitions between bands has a local peak of 7.3 at 4.7 eV. For light polarised in the direction in which the crystal conducts best, the ε₂ of the transitions between bands is already over 1 at 0.3 eV, the lowest energy that is looked at, so no onset is given. A clear window, in which it stays under 1 just above the plasmon, is looked for only where the plasmon lies under 5 eV.", "At 633 nm, depending on the polarisation, the reflectance runs from 67 to 70%, a contrast of 3 points.", "Between 0.5 and 5 eV, a small sphere of it in water absorbs with its most prominent peak at 2.59 eV, where its cross-section for each volume is 51 μm² per μm³ and ε is −2.3 + 4.1i for the polarisation that absorbs most. By 5 eV that cross-section has risen further, to 70. The sphere's plasmon needs ε₁ near −3.5 and a small ε₂.", "From 2.78 eV to 3.36 eV, ε₁ is negative for one polarisation and positive for another, and that is the widest of several such stretches. But to count as hyperbolic it has to be larger in size than ε₂ in both, and no such range is 0.05 eV wide. Within that stretch it comes nearest at 3.01 eV, where ε is −1.1 + 5.8i along b and 0.98 + 5.0i at 26° from c."]}, "run_times": {"this_property": ["r²SCAN single point with independent-particle optics (10 atoms, 252 k-points, 126-point k-mesh for the optics, 176 bands, k·p interpolation between the k-points): 95 s on 16 vCPUs (Intel Xeon)."]}}